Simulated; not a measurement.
{"formula": "Ca3Zn2In2", "space_group": "Cmmm", "property": "orbital make-up of the electronic states", "method": {"name": "r²SCAN, with Löwdin's projections of the states", "program": "our DFT code", "known_error": "In our tests on 61 crystals, our DFT code and VASP agreed within 0.05 eV on a centre and 1 point on a share nine times in ten, but another choice of orbitals often changes a share by 10 to 60% of itself, and typically moves a centre by 0.1 eV, or by 0.3 for an early metal's d and 0.7 for a metal's p."}, "notes": ["Our DFT code projects the states on free atoms' orbitals, made orthogonal by Löwdin's method, and our own script averages over energy, so counts and shares are approximate.", "A shell's centre is the mean energy of the middle 80% of its filled states, over all its element's atoms, and its marks are the means around their 10% and 90% points. Its count includes its share of the bonds, so a formally empty shell has one too.", "In our tests against measurement (in arXiv:1505.05245 and arXiv:2007.11150), r²SCAN put the d states of Zn and Cd 1.6 to 3.2 eV too high.", "Energies are from the Fermi level, and states are counted down to −17 eV. A shell may have gaps between its marks, so its centre is a mean and needn't be a level. Weight in a distant band can pull a mark far out, and the centre too.", "Densities of states are of both spins, and are converged to about 5%, except beside narrow peaks and in dips. Those at the Fermi level are averaged over about 0.1 eV, so beside a steep edge they take in its tail.", "The rest of the states lies in shells that aren't named, such as most elements' outer s, or in no orbital, as between the atoms. Most metals' empty p shells aren't projected on, so their neighbours' counts and shares take in part of that weight.", "The empty d shell of Ca is projected on for the shares, and not for the counts.", "The d shell of Ca is wide enough to take in part of the neighbours' states, so its weight at the Fermi level can be too high.", "These states are calculated without spin–orbit coupling, which would split In 5p."], "structure": {"cell": {"a": 4.248, "b": 22.45, "c": 3.735}, "sites": [["Ca", "2a", 0, 0, 0], ["Ca", "4i", 0, 0.1643, 0], ["Zn", "4j", 0, 0.2794, 0.5], ["In", "4j", 0, 0.4141, 0.5]], "relaxed_in": "r²SCAN", "starting_structure": "a calculated one from the Alexandria database"}, "values": {"filled_shells": {"Zn 3d": {"electrons_per_atom": 10.0, "centre_eV": -7.44, "lower_mark_eV": -7.8, "upper_mark_eV": -7.1}, "In 5s": {"electrons_per_atom": 1.6, "centre_eV": -5.22, "lower_mark_eV": -6.8, "upper_mark_eV": -2.3}, "In 5p": {"electrons_per_atom": 2.9, "centre_eV": -1.54, "lower_mark_eV": -4.3, "upper_mark_eV": -0.3}}, "states_at_the_fermi_level_per_eV_per_atom": 0.47, "mean_states_per_eV_per_atom_in_ranges_from_the_fermi_level": {"−1.5 to 0 eV": 0.54, "−0.3 to 0 eV": 0.49, "0 to 0.3 eV": 0.48, "0 to 1.5 eV": 0.51}, "shares_at_the_fermi_level_percent": {"Ca 3d": 38, "In 5p": 35, "In 5s": 2, "the rest": 25}, "states_at_the_fermi_level_per_eV_per_atom_of_its_element": {"Ca 3d": 0.41, "Zn 3d": 0.006, "In 5s": 0.031, "In 5p": 0.57}}, "ground_state": {"method": "r²SCAN", "program": "our DFT code", "energy_above_hull_meV_per_atom": 37, "magnetic_order": "none"}, "notes_on_the_results": {"notes": ["Within 1.5 eV of the Fermi level the density of states, per eV and atom and averaged over about 0.1 eV, is highest (0.64) at −1.15 eV. Within 1.5 eV of the Fermi level it is lowest (0.46) at +0.65 eV."]}, "run_times": {"this_property": ["Our DFT code, r²SCAN single point with density of states, 2 runs (7 atoms, 810 k-points, 4,608-point k-mesh for the density of states): 47 to 49 s each on 16 vCPUs (AMD EPYC).", "Of these, the runs added for the analysis of the shells (methods run: r²SCAN) used 13 vCPU-minutes.", "Of these, the runs added for the analysis of the Fermi level (methods run: r²SCAN) used 13 vCPU-minutes.", "A calculation may also rest on runs that weren't added for it."]}}